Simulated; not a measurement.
{"formula": "Sr6Pd2In", "space_group": "Immm", "property": "orbital make-up of the electronic states", "method": {"name": "r²SCAN, with Löwdin's projections of the states", "program": "our DFT code", "known_error": "In our tests on 61 crystals, our DFT code and VASP agreed within 0.05 eV on a centre and 1 point on a share nine times in ten, but another choice of orbitals often changes a share by 10 to 60% of itself, and typically moves a centre by 0.1 eV, or by 0.3 for an early metal's d and 0.7 for a metal's p."}, "notes": ["Our DFT code projects the states on free atoms' orbitals, made orthogonal by Löwdin's method, and our own script averages over energy, so counts and shares are approximate.", "A shell's centre is the mean energy of the middle 80% of its filled states, over all its element's atoms, and its marks are the means around their 10% and 90% points. Its count includes its share of the bonds, so a formally empty shell has one too.", "Energies are from the Fermi level, and states are counted down to −12 eV, or −17 for In 5s and In 5p. A shell may have gaps between its marks, so its centre is a mean and needn't be a level. Weight in a distant band can pull a mark far out, and the centre too.", "Densities of states are of both spins, and are converged to about 5%, except beside narrow peaks and in dips. Those at the Fermi level are averaged over about 0.1 eV, so beside a steep edge they take in its tail.", "The rest of the states lies in shells that aren't named, such as most elements' outer s, or in no orbital, as between the atoms. Most metals' empty p shells aren't projected on, so their neighbours' counts and shares take in part of that weight.", "The empty d shell of Sr is projected on for the shares, and not for the counts.", "The d shell of Sr is wide enough to take in part of the neighbours' states, so its weight at the Fermi level can be too high.", "These states are calculated without spin–orbit coupling, which would split In 5p.", "The remaining notes are on the crystal's structure and ground state.", "r²SCAN can give a metal moments that are too large, or that the real one lacks, and can choose the wrong order."], "structure": {"cell": {"a": 10.289, "b": 10.702, "c": 11.636}, "sites": [["Sr", "8l", 0, 0.3098, 0.2412], ["Sr", "8m", 0.1808, 0, 0.1612], ["Sr", "8n", 0.2902, 0.324, 0], ["Pd", "4g", 0, 0.1895, 0], ["Pd", "4i", 0, 0, 0.3771], ["In", "2b", 0, 0.5, 0.5], ["In", "2d", 0.5, 0, 0.5]], "relaxed_in": "r²SCAN", "starting_structure": "a calculated one from the Alexandria database"}, "values": {"filled_shells": {"Pd 4d": {"electrons_per_atom": 9.7, "centre_eV": -2.73, "lower_mark_eV": -3.1, "upper_mark_eV": -2.2}, "In 5s": {"electrons_per_atom": 1.7, "centre_eV": -5.04, "lower_mark_eV": -5.7, "upper_mark_eV": -2.2}, "In 5p": {"electrons_per_atom": 3.4, "centre_eV": -0.99, "lower_mark_eV": -2.5, "upper_mark_eV": -0.2}}, "states_at_the_fermi_level_per_eV_per_atom": 0.67, "mean_states_per_eV_per_atom_in_ranges_from_the_fermi_level": {"−1.5 to 0 eV": 0.58, "−0.3 to 0 eV": 0.58, "0 to 0.3 eV": 0.59, "0 to 1.5 eV": 0.8}, "shares_at_the_fermi_level_percent": {"Sr 4d": 60, "In 5p": 13, "Pd 4d": 3, "the rest": 23}, "states_at_the_fermi_level_per_eV_per_atom_of_its_element": {"Sr 4d": 0.61, "Pd 4d": 0.098, "In 5s": 0.023, "In 5p": 0.82}}, "ground_state": {"method": "r²SCAN", "program": "our DFT code", "energy_above_hull_meV_per_atom": 39, "magnetic_order": "ferromagnetic"}, "notes_on_the_results": {"notes": ["Within 1.5 eV of the Fermi level the density of states, per eV and atom and averaged over about 0.1 eV, is highest (1.10) at +1.20 eV. Within 1.5 eV of the Fermi level it is lowest (0.48) at −0.95 eV."]}, "run_times": {"this_property": ["Our DFT code, r²SCAN single point with density of states, 6 runs (18 atoms, 9×9×9 k-mesh for the density of states, spin-polarised): from 6.3 min to 16 min (both of those: 8×8×8 k-mesh) on 16 vCPUs (AMD EPYC), summing to 72 min.", "Of these, the runs added for the analysis of the shells (methods run: r²SCAN) used 10 vCPU-hours.", "Of these, the runs added for the analysis of the Fermi level (methods run: r²SCAN) used 8.9 vCPU-hours.", "A calculation may also rest on runs that weren't added for it."]}}